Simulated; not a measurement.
{"material": "A free film of polar orthorhombic (Pca2₁) HfO2 with (010) faces, 6 layers of cations thick, at its crystal's own lattice, with 1 × (NH3 taken up) on each face of the cell", "series": ["A free film of polar orthorhombic (Pca2₁) HfO2 with (010) faces, 6 layers of cations thick, at its crystal's own lattice, with both faces ended alike. What changes is the ending.", "A free film of HfO2 with faces that come from the fluorite cube's {100}, 6 layers of cations thick, at its crystal's own lattice, with 1 × (NH3 taken up) on each face of the cell. What changes is the phase and its face.", "A free film of a compound in the phase polar orthorhombic (Pca2₁) with (010) faces, 6 layers of cations thick, at its crystal's own lattice, with 1 × (NH3 taken up) on each face of the cell. What changes is the compound.", "A free film of polar orthorhombic (Pca2₁) HfO2 with (010) faces, 6 layers of cations thick, at its crystal's own lattice, with n × (NH3 taken up) on each face of the cell. What changes is the number n."], "method": "Plane-wave PAW DFT in VASP 6.6.1, with static nuclei and a 600 eV cutoff, on a neutral periodic film of Hf12O24H6N2 with 14 Å of vacuum and a dipole correction. It was cut from the crystal's r²SCAN+rVV10 structure (indexed on a cell of 5.225, 5.015 and 5.038 Å at 90.0°, 90.0° and 90.0°), with a face of 5.038 × 5.225 Å at 90.0°. Energies are on a 2×2 k-mesh that is shifted off Γ. Levels are on a 2×2 one with Γ, which can miss a band's edge, and so are HSE06's energies, as differences from r²SCAN+rVV10's. One-shot HSE06 is HSE06's energy and levels on r²SCAN+rVV10's orbitals, without self-consistency. There is no vibrational energy, substrate or electrode. The learned potential PET-MAD, with an electrostatic term of ours, relaxed 660 arrangements of a face on 2 cuts of the crystal, with the inside held, and then 54 whole films. It also relaxed 4 starts made from the forms that like films take at another thickness or strain, in a smaller cell or in a like compound. This film comes from such a start. With steps from PET-MAD, r²SCAN+rVV10 relaxed 3 structures, and this is the lowest that keeps the phase. The others ended +0.14 and +0.28 eV from it. No larger cell was searched, and no other phase unless this film or a like one fell into it. Every atom was free, with no symmetry. The other functionals' values are single points on that structure and on its crystal's. By our own marks, a film keeps its phase if at most a twentieth of its middle layers' bonds break, as few are new, and as vectors they lie within 0.35 Å of the crystal's on average. A bond that moves by over 1.2 Å counts as broken.", "known_errors": ["r²SCAN+rVV10's adsorption energies of water, with no vibrations, against 10 heats measured on oxides' powders: 39% off on average (our mark is 25%), and 10 are too large in size; the changes between them are 59% off (mark 50%), and 26 of 33 go the right way. This missed our marks.", "r²SCAN+rVV10's adsorption energies of water and ammonia, with no vibrations, against 6 from thermal desorption off single faces of TiO2 and MgO: 24% off on average (our mark is 25%), and 5 are too large in size; the changes between them are 40% off (mark 50%), and 6 of 6 go the right way. This met our marks.", "r²SCAN+rVV10's surface energies with water, against 7 measured on powders: 62% off on average (our mark is 25%), and 0 are too large in size; the changes between them are 92% off (mark 50%), and 13 of 17 go the right way. This missed our marks.", "The crystals' ionisation energies in HSE06, one-shot or self-consistent, against 9 from photoemission on oxides and GaN: 7% off on average (our mark is 10%), and 3 are too large in size; the changes between them are 71% off (mark 50%), and 24 of 27 go the right way. This missed our marks.", "A search with twice the effort, from another seed, found a lower form, by over 0.02 J/m², in 3 of 34 films with an ending or moved ions that keep their phase. The largest gain was 0.09 J/m², or 8% of their mean surface energy.", "The records give the forms so found, but a film with no such start may have missed as much.", "With hydrogen on the faces, the levels depend on which of several nearly tied arrangements is lowest. In 33 of our first 94 watered films with several forms, those within 0.1 eV of each other differed by over 0.5 eV in the vacuum's step, and by up to 1.9 eV, or 30% of an ionisation energy.", "In PBEsol, Quantum ESPRESSO's energies for each area differ from VASP's by 1.1% on average, in 82 of our bare films.", "On average over the 348 of our bare HfO2 films that had both, one-shot HSE06 differs from self-consistent HSE06 by 0.3% in the energy for each area, +0.05 eV (+0.6%) in the ionisation energy and +0.13 eV (+2.5%) in the gap.", "Another code, our DFT code, with its own PAW files, puts the polar, antipolar and tetragonal crystals' r²SCAN+rVV10 energies over the monoclinic's within 2.1 meV per cation of VASP's, and within 3.5%."], "doubts": ["Some of these results are doubtful; see the notes after them."], "thickness_at_the_crystal's_density_nm": 1.5, "r²SCAN+rVV10_phase": "Of the 40 bonds that its middle has as cut, it has broken 0, and it has made 0 new. As vectors they lie 0.05 Å from the crystal's. The coordination there is 6.9. So it keeps its phase.", "energies": {"about": "The film's energy over that of its crystal and the gases, for the area of its two faces, so it's their mean. The cell takes up 2 NH3, as free molecules at 0 K.", "surface_energy_J_per_m2": {"r²SCAN+rVV10": 1.252, "r²SCAN": 1.109, "PBEsol": 0.947, "LDA": 0.935, "one-shot HSE06": 1.062, "HSE06": 1.054, "spread_as_percent_of_the_main_value": 25}, "the_compound's_usual_phase": "monoclinic (P2₁/c)", "the_film's_energy_over_that_phase's_crystal_and_the_gases_meV_per_cation": {"r²SCAN+rVV10": 387.5, "r²SCAN": 365.5, "PBEsol": 319.2, "LDA": 304.6, "one-shot HSE06": 362.6, "HSE06": 361.0}, "its_own_crystal's_part_of_that_meV_per_cation": {"r²SCAN+rVV10": 44.8, "r²SCAN": 61.7, "PBEsol": 60.0, "LDA": 48.6, "one-shot HSE06": 71.9, "HSE06": 72.4}, "coverage": "3.80 × (NH3 taken up) per nm²", "energy_of_the_change_from_the_bare_film_eV": {"for": "each (NH3 taken up)", "r²SCAN+rVV10": -1.772, "r²SCAN": -1.595, "PBEsol": -1.591, "LDA": -1.965, "one-shot HSE06": -1.433, "HSE06": -1.436, "methods_agree_on_the_sign": "yes"}}, "r²SCAN+rVV10_stress": {"about": "The film's stress beyond its crystal's, as the mean of its two faces. It's positive where a face would shrink, and x is along the cell's first axis.", "surface_stress_N_per_m": {"xx": -2.15, "yy": 0.77, "xy": 0.58}}, "r²SCAN+rVV10_polarisation": {"cations'_mean_shift_against_the_anions_along_x_y_and_the_normal_A": {"in_the_crystal": [-0.287, 0.0, 0.0], "in_the_film's_middle": [-0.297, 0.003, 0.0]}, "about_that_shift": "The film's is the crystal's, plus the mean change in each middle cation's offset from the centre of the 8 anions that are its nearest in the unstrained crystal.", "that_shift_in_the_middle_along_the_crystal's_as_percent_of_it": 103}, "levels_eV": {"the_top's_vacuum_over_the_bottom's": {"r²SCAN+rVV10": 0.01, "r²SCAN": 0.01, "PBEsol": 0.01, "LDA": 0.01, "HSE06": 0.02}, "about_the_edges": "Against the vacuum beside each face. The film's own edges are its last filled and first empty levels, wherever in the film they lie. The crystal's edges are those of the bulk, placed by the mean potential at the middle layers' cations, so they leave out surface states and confinement.", "the_film's_own_edges": {"r²SCAN+rVV10": {"top": {"ionisation_energy": 5.45, "electron_affinity": 0.93}, "bottom": {"ionisation_energy": 5.44, "electron_affinity": 0.91}, "gap": 4.53}, "one-shot HSE06": {"top": {"ionisation_energy": 6.2, "electron_affinity": 0.68}, "bottom": {"ionisation_energy": 6.18, "electron_affinity": 0.66}, "gap": 5.52}, "HSE06": {"top": {"ionisation_energy": 6.15, "electron_affinity": 0.79}, "bottom": {"ionisation_energy": 6.13, "electron_affinity": 0.78}, "gap": 5.35}}, "the_crystal's_edges": {"r²SCAN+rVV10": {"top": {"ionisation_energy": 5.73, "electron_affinity": 0.72}, "bottom": {"ionisation_energy": 5.71, "electron_affinity": 0.7}, "gap": 5.01}, "one-shot HSE06": {"top": {"ionisation_energy": 6.48, "electron_affinity": 0.21}, "bottom": {"ionisation_energy": 6.47, "electron_affinity": 0.19}, "gap": 6.27}, "HSE06": {"top": {"ionisation_energy": 6.44, "electron_affinity": 0.26}, "bottom": {"ionisation_energy": 6.43, "electron_affinity": 0.25}, "gap": 6.18}}, "change_in_the_crystal's_ionisation_energy_from_the_bare_film_as_the_faces'_mean": {"r²SCAN+rVV10": -2.13, "one-shot HSE06": -2.14, "HSE06": -2.16, "methods_agree_on_the_sign": "yes"}}, "r²SCAN+rVV10_structure": {"about": "Coordinations are Hoppe's effective ones, with their weighted bond lengths. An anion's charge is Bader's, with its hydrogens'. A face's anions are those down to 1.2 Å under its outer layer of cations.", "space_group_within_0.05_A": "Pc", "its_cut_leaves_two_like_faces": true, "the_crystal": {"coordination": 6.8, "bond_A": 2.131, "bader_charge_e": 2.66, "anions": ["4 O on 3 cations at 2.10 Å, -1.32 e", "4 O on 4 cations at 2.17 Å, -1.34 e"]}, "layers_of_cations_from_the_top": {"coordination": [6.0, 6.8, 6.9, 6.9, 6.8, 6.0], "bond_A": [2.107, 2.128, 2.135, 2.135, 2.128, 2.107], "bader_charge_e": [2.58, 2.65, 2.66, 2.66, 2.65, 2.58]}, "spacings_between_them_A": [2.26, 2.691, 2.314, 2.691, 2.26], "their_changes_from_the_crystal's_percent": [-2.9, 0.2, -0.6, 0.2, -2.9], "each_face's_anions_and_any_foreign_ones_inside": {"top": ["1 NH3 on 1 cation at 2.30 Å, +0.07 e", "2 O on 2 cations at 2.01 Å, -1.27 e", "2 O on 4 cations at 2.21 Å, -1.36 e"], "bottom": ["1 NH3 on 1 cation at 2.30 Å, +0.07 e", "2 O on 2 cations at 2.01 Å, -1.27 e", "2 O on 4 cations at 2.21 Å, -1.36 e"]}, "cell_A": [[5.038, 0.0, 0.0], [0.0, 5.225, 0.0], [0.0, 0.0, 31.8]], "fractional_positions": {"H": "0.2619 0.4174 0.7799; 0.5580 0.4242 0.7582; 0.3672 0.1594 0.7524; 0.3658 0.6594 0.2475; 0.5561 0.9242 0.2414; 0.2591 0.9174 0.2201", "N": "0.3685 0.3568 0.7548; 0.3668 0.8568 0.2451", "O": "0.8961 0.6628 0.7242; 0.4013 0.8641 0.7229; 0.9906 0.2309 0.6669; 0.4899 0.2691 0.6651; 0.4954 0.7425 0.6476; 0.9962 0.7510 0.6470; 0.6191 0.1224 0.5912; 0.1165 0.3685 0.5909; 0.6223 0.6218 0.5662; 0.1239 0.8717 0.5661; 0.4996 0.2575 0.5070; 0.9993 0.2356 0.5069; 0.9994 0.7356 0.4931; 0.4996 0.7575 0.4930; 0.1237 0.3717 0.4338; 0.6222 0.1219 0.4338; 0.1162 0.8686 0.4090; 0.6188 0.6225 0.4087; 0.9958 0.2512 0.3529; 0.4950 0.2425 0.3523; 0.4893 0.7692 0.3349; 0.9901 0.7310 0.3330; 0.4006 0.3642 0.2771; 0.8955 0.1628 0.2757", "Hf": "0.2333 0.5621 0.6947; 0.7313 0.9382 0.6895; 0.2451 0.0409 0.6211; 0.7464 0.4560 0.6209; 0.7511 0.9608 0.5364; 0.2508 0.5330 0.5363; 0.2507 0.0330 0.4636; 0.7511 0.4609 0.4636; 0.7461 0.9560 0.3790; 0.2447 0.5410 0.3788; 0.7308 0.4383 0.3105; 0.2327 0.0621 0.3053"}}, "notes_on_the_results": {"doubts": ["The bare film that its change counts from is only metastable, 0.44 J/m² over one that has left the phase, in r²SCAN+rVV10."]}, "run_times": ["a crystal's r²SCAN+rVV10 relaxation in VASP, with steps from PET-MAD (12 atoms): 430 s on 8 vCPUs (AMD EPYC).", "a search of the faces with the learned potential PET-MAD, 7 runs (36 to 44 atoms): 121 to 389 s each on 16 vCPUs (AMD EPYC, Intel Xeon).", "a film's r²SCAN+rVV10 relaxation in VASP, with steps from PET-MAD, 13 runs (36 to 44 atoms): 285 to 715 s each on 16 vCPUs (AMD EPYC, Intel Xeon).", "relaxations with the learned potential PET-MAD, 10 runs (36 to 44 atoms): 32 to 92 s each on 8 vCPUs (AMD EPYC, Intel Xeon).", "a film's single points in VASP, in r²SCAN+rVV10, r²SCAN, PBEsol and the LDA, with Bader's charges by critic2, 2 runs (36 to 44 atoms): 494 to 689 s each on 16 vCPUs (AMD EPYC).", "a film's one-shot HSE06 single point in VASP, after one in r²SCAN+rVV10, 2 runs (36 to 44 atoms): 344 to 517 s each on 16 vCPUs (AMD EPYC).", "a film's HSE06 single point in VASP, after one in r²SCAN+rVV10, 2 runs (36 to 44 atoms): 1,395 to 2,815 s each on 32 vCPUs (AMD EPYC, Intel Xeon).", "a crystal's single points in VASP, in r²SCAN+rVV10, r²SCAN, PBEsol and the LDA, with Bader's charges by critic2, 2 runs (12 atoms): 212 to 257 s each on 8 vCPUs (AMD EPYC).", "a crystal's one-shot HSE06 single point in VASP, after one in r²SCAN+rVV10, 3 runs (12 atoms): 124 to 157 s each on 8 vCPUs (AMD EPYC).", "a crystal's HSE06 single point in VASP, after one in r²SCAN+rVV10 (12 atoms): 361 s on 16 vCPUs (AMD EPYC).", "a crystal's HSE06 single point in VASP, after one in r²SCAN+rVV10, 2 runs (12 atoms): 583 to 599 s each on 32 vCPUs (AMD EPYC).", "a crystal's r²SCAN+rVV10 relaxation in VASP, with steps from PET-MAD (12 atoms): 473 s on 16 vCPUs (AMD EPYC).", "a crystal's single points in VASP, in r²SCAN+rVV10, r²SCAN, PBEsol and the LDA, with Bader's charges by critic2 (12 atoms): 176 s on 16 vCPUs (AMD EPYC).", "a film's r²SCAN+rVV10 single point in VASP, as a triplet (36 atoms): 1,358 s on 16 vCPUs (AMD EPYC).", "a molecule's r²SCAN+rVV10 relaxation in VASP, and its single points in the other functionals (4 atoms): 344 s on 16 vCPUs (Intel Xeon)."]}